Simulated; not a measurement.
{"formula": "Fe6GaSi", "space_group": "P4/mmm", "property": "magnetic ground state among collinear orders", "method": {"name": "r²SCAN", "program": "dft", "known_error": "On metals of V to Ni other than oxides and halides in our tests, it told rightly whether a magnet has a net moment or is an antiferromagnet in 82 of 96, made strong magnets' net moments 14% too large on average, and gave moments to 13 of 22 that have no magnetic order. Its competing phases and elements may have used one too. Put on one zero, their energies agreed within 0.13 meV per atom in nine of ten, but about one magnetic run in fifty ended in another state."}, "notes": ["The moments are spins alone, and a site's is that within a sphere whose radius is about 0.4 of its atom's shortest bond.", "A label such as Fe1 counts that element's sites, in the structure's order.", "Moments that are too large can reverse the polarisation's sign, as they do in iron.", "r²SCAN puts the magnetic metals Cr, Fe and Co too low in energy beside many of their compounds, so one that has been made can seem unstable, most of all where that element is among its competing phases.", "In our tests r²SCAN made most magnetic metals' net moments too large, a few by over half. A weak moment can be several times too large, and even a large one may not be real."], "caution": "Some of these results are doubtful; see the notes after them.", "values": {"magnetic_order": "ferromagnetic", "kind_of_order_is_decided_in_this_method": true, "net_moment_μB_per_formula_unit": 14.53, "magnetisation_T": 1.8, "site_moments_μB": {"Fe1": 2.63, "Fe2": 2.72, "Fe3": 2.48, "Ga": -0.09, "Si": -0.09}, "spin_polarisation_at_fermi_level_percent": -37, "list_of_orders": [{"order": "parallel spins", "energy_meV_per_magnetic_atom": 0}, {"order": "spins opposed in half of the Fe1–Fe3 pairs at 2.46 Å, none of the Fe2–Fe3 pairs at 2.51 Å and all of the Fe3–Fe3 pairs at 2.58 Å", "energy_meV_per_magnetic_atom": 100}, {"order": "spins opposed in 1/4 of the Fe1–Fe3 pairs at 2.46 Å, 1/4 of the Fe2–Fe3 pairs at 2.51 Å and none of the Fe3–Fe3 pairs at 2.58 Å", "energy_meV_per_magnetic_atom": 102}, {"order": "spins opposed in all of the Fe1–Fe3 pairs at 2.46 Å, none of the Fe2–Fe3 pairs at 2.51 Å and none of the Fe3–Fe3 pairs at 2.58 Å", "energy_meV_per_magnetic_atom": 184}]}, "structure": {"cell": {"a": 4.197, "c": 5.332}, "sites": [["Fe", "1a", 0, 0, 0], ["Fe", "1d", 0.5, 0.5, 0.5], ["Fe", "4i", 0, 0.5, 0.2402], ["Ga", "1b", 0, 0, 0.5], ["Si", "1c", 0.5, 0.5, 0]], "relaxed_in": "r²SCAN", "starting_structure": "a calculated one from the Open Quantum Materials Database"}, "ground_state": {"method": "r²SCAN", "program": "dft", "energy_above_hull_meV_per_atom": 35}, "notes_on_the_results": {"notes": ["By their coarse meshes of k-points, the list's energies can be several meV off.", "The polarisation is averaged over about 0.1 eV, and is negative since it favours the minority spin.", "In a separate calculation of its elastic constants at 0 K, a strain lowered the structure's energy, so it came out mechanically unstable. These values are for it undistorted.", "Another structure of this formula, one built by analogy with a form of Ni₆GaSi, in space group P4/mmm too but with its atoms arranged differently, lies 33 meV per atom below the crystal.", "This is the lowest state found from 17 collinear starts. The list's distances and energies, per Fe, are from rougher runs with fewer k-points, on the structure relaxed from parallel spins. With the two compared states relaxed and with the full k-points, the best other state of this shape (spins opposed in 1/4 of the Fe1–Fe3 pairs at 2.46 Å, 1/4 of Fe2–Fe3 at 2.51 Å and half of Fe3–Fe3 at 2.58 Å) lies 117 meV per Fe higher. One opposed order ends in a cell of another shape, which differs from this one by a strain of up to 17%, and lies 49 meV per Fe above this state. That isn't a coupling of the spins. An order that turns over less often, as with two layers up and two down, lies closer to parallel spins, at +49 meV per Fe with the full k-points, but isn't counted as the best other state. At least one more order whose period is longer than the shortest in its direction lies closer too, and isn't counted either. The list leaves out further states, from +110 up."]}}